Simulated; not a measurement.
{"formula": "PdSn3", "space_group": "Cmce", "property": "orbital make-up of the electronic states", "method": {"name": "r²SCAN, with Löwdin's projections of the states", "program": "our DFT code", "known_error": "In our tests on 61 crystals, our DFT code and VASP agreed within 0.05 eV on a centre and 1 point on a share nine times in ten, but another choice of orbitals often changes a share by 10 to 60% of itself, and typically moves a centre by 0.1 eV, or by 0.3 for an early metal's d and 0.7 for a metal's p."}, "notes": ["Our DFT code projects the states on free atoms' orbitals, made orthogonal by Löwdin's method, and our own script averages over energy, so counts and shares are approximate.", "A shell's centre is the mean energy of the middle 80% of its filled states, over all its element's atoms, and its marks are the means around their 10% and 90% points. Its count includes its share of the bonds, so a formally empty shell has one too.", "Energies are from the Fermi level, and states are counted down to −12 eV, or −17 for Sn 5s and Sn 5p. A shell may have gaps between its marks, so its centre is a mean and needn't be a level. Weight in a distant band can pull a mark far out, and the centre too.", "Densities of states are of both spins, and are converged to about 5%, except beside narrow peaks and in dips. Those at the Fermi level are averaged over about 0.1 eV, so beside a steep edge they take in its tail.", "The rest of the states lies in shells that aren't named, such as most elements' outer s, or in no orbital, as between the atoms. Most metals' empty p shells aren't projected on, so their neighbours' counts and shares take in part of that weight.", "These states are calculated without spin–orbit coupling, which would split Sn 5p.", "The remaining notes are on the crystal's structure and ground state.", "r²SCAN puts grey tin, the reference for Sn, about 0.1 eV per atom too far below white tin, the metal (against the real difference in Mehl et al., arXiv:2010.07168). So a metal's formation energy can be about 0.1 eV too high for each Sn atom, as our fit to measured intermetallics also finds, with a wide scatter. That changes its energy above the hull only where elemental Sn is a competing phase."], "structure": {"cell": {"a": 17.364, "b": 6.498, "c": 6.511}, "sites": [["Pd", "8d", 0.0851, 0, 0], ["Sn", "8f", 0, 0.1609, 0.3389], ["Sn", "16g", 0.1681, 0.1699, 0.6715]], "relaxed_in": "r²SCAN", "starting_structure": "a measured one from the Crystallography Open Database"}, "values": {"filled_shells": {"Pd 4d": {"electrons_per_atom": 9.3, "centre_eV": -3.79, "lower_mark_eV": -5.4, "upper_mark_eV": -2.3}, "Sn 5s": {"electrons_per_atom": 1.6, "centre_eV": -7.01, "lower_mark_eV": -10.1, "upper_mark_eV": -1.9}, "Sn 5p": {"electrons_per_atom": 2.4, "centre_eV": -3.51, "lower_mark_eV": -8.4, "upper_mark_eV": -0.8}}, "states_at_the_fermi_level_per_eV_per_atom": 0.38, "mean_states_per_eV_per_atom_in_ranges_from_the_fermi_level": {"−1.5 to 0 eV": 0.39, "−0.3 to 0 eV": 0.34, "0 to 0.3 eV": 0.35, "0 to 1.5 eV": 0.41}, "shares_at_the_fermi_level_percent": {"Sn 5p": 62, "Sn 5s": 20, "Pd 4d": 14, "the rest": 5}, "states_at_the_fermi_level_per_eV_per_atom_of_its_element": {"Pd 4d": 0.21, "Sn 5s": 0.1, "Sn 5p": 0.31}}, "ground_state": {"method": "r²SCAN", "program": "our DFT code", "energy_above_hull_meV_per_atom": 50, "magnetic_order": "none"}, "notes_on_the_results": {"notes": ["Within 1.5 eV of the Fermi level the density of states, per eV and atom and averaged over about 0.1 eV, is highest (0.49) at −1.20 eV. Within 1.5 eV of the Fermi level it is lowest (0.31) at −0.35 eV."]}, "run_times": {"this_property": ["Our DFT code, r²SCAN single point with density of states (16 atoms, 6×6×6 k-mesh, 1,210-point k-mesh for the density of states): 59 s on 16 vCPUs (AMD EPYC)."]}}